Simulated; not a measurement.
{"film": "amorphous Ga–Zn oxide (Ga:Zn = 1:1)", "defect": "one added H", "series": "Added H atoms in amorphous Ga–Zn oxide (Ga:Zn = 1:1), from site to site", "method": "Plane-wave PAW DFT in our DFT code, at the one k-point (¼, ¼, ¼) and at the film's own fixed lattice. r²SCAN found the structures, with the middle of a smooth cutoff at 330 eV in the searches and then at 540 eV. HSE06, DD-PBE0 and HISS are single points at those structures, at 510 eV. DD-PBE0 has 1/ε∞ = 0.306 of exact exchange, by the film's calculated ε∞, and HISS is a double range-separated hybrid. An even number of electrons was relaxed without spin, and then tested for a lower magnetic state in r²SCAN, but in the hybrids only at saddles with a narrow gap. \"HSE06, relaxed\" is no single point, but has each structure converged again in HSE06. At each charge DFT relaxed starting structures about the site, and for a full shell that stayed there a learned potential proposed more. The lowest form at the site was taken, which needn't be the lowest in the cell. Where hops were searched, it then settled, step by step, into any lower minimum that it reaches with its electrons kept, either over less than 0.2 eV or, if that minimum is no hop away, by a way no higher than its lowest hop. Values are for the settled form unless they say otherwise. H was searched throughout one sphere, of radius 3.5 Å about an O, so its forms lie at different places. At +1 it's a hydroxyl. At −1 it was searched as H⁻ on metal, and separately as a hydroxyl beside two electrons that metals trap within 4.2 Å of the H, and a level takes the lower of those in each method unless it says otherwise. That second search mostly began by drawing two metals together as the O between them made way. It had no learned potential, hops or settling, so how fast its form arises is unknown, and charge 0 wasn't started from it. A hop moves an O or H by over 1.5 Å to another site, or changes what an H is bonded to. It keeps any trapped electrons at every minimum and saddle on its way, and in r²SCAN has a barrier back of at least 0.15 eV. Its barrier is r²SCAN's highest saddle over the start, with no zero-point energy or correction for images. Where it has several, those within 0.1 eV of that one were tested too, and some lower ones, as where its prefactor is large. Its rate adds the waiting time over any of them that lengthens the wait by a quarter or more in some method. An untested one may still be the slowest. A rate is along that one way, and counts no time in any minimum but the start. A hop's end may fall further. A single hop may be undone, so these aren't the activation energies of diffusion. Climbing-image nudged elastic bands (NEBs) ran towards the likeliest neighbouring minima. A saddle was sought at each hump, and any that converged was relaxed down both sides, until saddles, or NEBs with no hump, joined the two ends, or a few rounds had run. The lowest hops found are given, with each sort of end in turn. Rates are from harmonic transition-state theory with quantum modes and no thermal expansion, times Skodje and Truhlar's tunnelling factor for a parabolic barrier. A prefactor is one saddle's rate divided by exp(−barrier/kT), so it includes the zero-point energy, which the barrier leaves out. Every method's rate has r²SCAN's prefactor, in which any other mode within 15 cm⁻¹ of zero counts as 15. The modes are the whole cell's, at the lower cutoff. Structures and charges are r²SCAN's. In, Ga and Zn count as bonded to O within 2.65, 2.35 and 2.5 Å, and to H within 2.45, 2.2 and 2.25. A bond to O is broken or made if it passes that by 0.15 Å on both sides. Coordinates are in Å from the O, the vacant site, the H or the middle of two H.", "film's_making": "The film is modelled by 8 cubic, periodic and stoichiometric cells of 162 atoms, with no surface and no hydrogen of their own. A learned potential cooled each from a melt, at 10 K/ps from 1,900 to 700 K, at no pressure. r²SCAN relaxed the cells to zero pressure, though a cube keeps a shear stress of about 1 GPa, and aged them: it put a vacancy (neutral, and +2) or a proton at each O, or a hydride beside each metal atom, relaxed, undid that and relaxed again, and kept any form that was over 0.04 eV lower with no O–O or metal–metal bond. A wider search can still find lower ones. A sputtered or ALD film isn't made so, and its structure may differ.", "known_errors": "At 34 sites r²SCAN's search was repeated with twice the effort and another seed. Of their 50 lowest barriers, 37 stayed within 0.05 eV. The rest moved by a median of 24%, and three several-fold, mostly as the defect began in another form. At the full cutoff and with opposite finite differences, 12 hops' r²SCAN prefactors moved by 0.08 of a decade (root mean square; 20%), but the harmonic approximation itself wasn't tested. Converged again in cells eight times as large, in r²SCAN at the lower cutoff, 61 barriers moved by 0.10 eV (root mean square; 12% of their mean), and most where the defect rearranges the film widely. Nine more had saddles whose filled level lay over r²SCAN's conduction edge or within 0.3 eV of it, and at least four of those ionised. Even with their electrons kept at the defect, the nine fell by 25% on average (17% in HSE06 at those structures), and two by over 75%. At the same structures, 31 r²SCAN barriers differed in VASP by 0.05 eV (root mean square; 6%). Against the RPA at the same structures, 36 barriers of defects with H were on average 12% lower in r²SCAN, and 7 to 8% in HSE06 and DD-PBE0, while HISS's scattered by 12%. For 24 of bare vacancies, the root mean square difference was 5% in HSE06 and DD-PBE0, 10% in r²SCAN and 14% in HISS. ", "lab_check": "We found no measurement of single hops in a film, or of H⁻'s, so only H⁺'s long-range diffusion was tested. For H⁺ in crystalline In₂O₃, HSE06's diffusivity at 450 °C was 6 times the measured one, within our bar of 30 times, but its activation energy was 44% (0.21 eV) too high, which misses our bar of 25%. In amorphous InGaZnO₄, HSE06's diffusivity (a geometric mean of eight cells) was off from four measured ones by a factor of 12 (from the logarithms' root mean square), within the bar of 30, being about 12 times too low at 100 °C and 19 times too high at 400. Its activation energy was 54% (0.44 eV) over the slope through those four, which misses the bar of 25%, and the other methods' were 46 to 68% over. The search was widened after the first comparison, in which HSE06 had a factor of 14 and 61%. The four are from one study, by way of a later paper's figure, of films rich in H whose ratio we took to be 1:1:1, and don't lie on one line: deuterium's slope up to 200 °C is 0.89 eV, and H's from 300 °C is 1.29. In crystalline ZnO, where we set no bar as measured slopes disagree, HSE06's diffusivity at 300 °C was about 85 times two measured ones, which traps may lower. Models of films' anneals and transistors' drift that were built on like calculations have missed their tests against measurements.", "cell": {"atoms": "Ga36 Zn36 O90", "side_Å": 12.7, "film's_density_g/cm³": 5.17}, "site": "cell 5, site 148, an O that was chosen at random, apart from its cell's others", "charges": [{"charge": "+1", "start": {"hydrogen_is": "a hydroxyl", "hydrogen": [{"nearest_O_Å": 0.993, "next_O_Å": 1.69, "between_those_O_Å": 2.66, "nearest_O's_metals": "Zn at 1.91 Å (4 O), Zn at 1.99 Å (4 O), Ga at 2.35 Å (5 O)", "Bader_charge_e": 0.61}]}, "search": "17 relaxations at neighbouring places, 27 NEBs and 27 saddles", "hops": [{"hop": "the proton moves to another O", "saddles_on_the_way": 3, "H_moves_Å": [2.26], "film's_change": {"furthest_move": "Ga by 1.05 Å", "move_over_0.5_Å": "1 Ga, 1 Zn and 3 O", "bonds_broken": "1 Ga–O and 2 Zn–O", "bonds_made": "1 Ga–O and 1 Zn–O"}, "saddle": {"its_unstable_mode_moves_most": "Zn", "hydrogen": [{"nearest_O_Å": 1.008, "next_O_Å": 1.62, "between_those_O_Å": 2.5, "nearest_O's_metals": "Zn at 2.02 Å (4 O), Ga at 2.04 Å (4 O), Zn at 2.05 Å (5 O)", "Bader_charge_e": 0.62}], "atoms_within_3.5_Å_of_the_moving_H_xyz": "H 0.00 0.00 0.00; O -0.52 -0.81 0.29; O 1.51 0.54 -0.26; Zn 1.21 -1.28 1.20; Ga -0.94 -1.33 -1.64; Zn 1.21 2.34 0.37; Zn -2.27 -0.52 1.32; O -1.09 0.11 -2.72; O -3.02 0.43 -0.18; O 0.37 -2.56 -1.68; Ga 2.83 0.69 -1.55; Zn 2.22 -2.26 -1.29; O -0.29 3.10 1.54", "imaginary_wavenumber_cm⁻¹": 87}, "end": {"hydrogen_is": "a hydroxyl", "hydrogen": [{"nearest_O_Å": 0.996, "next_O_Å": 1.64, "between_those_O_Å": 2.63, "nearest_O's_metals": "Ga at 1.88 Å (4 O), Zn at 1.94 Å (4 O)", "Bader_charge_e": 0.64}]}, "end_over_the_start_eV": {"r²SCAN": 0.07, "HSE06": 0.09, "DD-PBE0": 0.14, "HISS": 0.2, "HSE06, relaxed": 0.09}, "barrier_eV": {"r²SCAN": 0.49, "HSE06": 0.5, "DD-PBE0": 0.55, "HISS": 0.61, "HSE06, relaxed": 0.51}, "barrier's_range_across_methods": {"eV": 0.13, "percent_of_their_mean": 24}, "zero-point_change_eV": -0.05, "other_saddles_that_slow_it": [{"over_r²SCAN's_highest_eV": {"r²SCAN": -0.03, "HSE06": -0.03, "DD-PBE0": -0.05, "HISS": -0.09}, "imaginary_wavenumber_cm⁻¹": 86, "zero-point_change_eV": -0.01, "prefactor_THz": {"100 °C": 2.7, "250 °C": 2.8, "400 °C": 2.9}}], "rates": {"100 °C": {"prefactor_THz": 14.0, "log10_of_the_rate_per_second": {"r²SCAN": 6.1, "HSE06": 5.9, "DD-PBE0": 5.5, "HISS": 4.7, "HSE06, relaxed": 5.8}, "range_in_decades": 1.4, "H's_rate_over_D's": 1.0}, "250 °C": {"prefactor_THz": 10.0, "log10_of_the_rate_per_second": {"r²SCAN": 7.9, "HSE06": 7.7, "DD-PBE0": 7.4, "HISS": 6.9, "HSE06, relaxed": 7.7}, "range_in_decades": 1.0, "H's_rate_over_D's": 1.0}, "400 °C": {"prefactor_THz": 9.1, "log10_of_the_rate_per_second": {"r²SCAN": 8.9, "HSE06": 8.7, "DD-PBE0": 8.5, "HISS": 8.1, "HSE06, relaxed": 8.7}, "range_in_decades": 0.7, "H's_rate_over_D's": 1.0}}, "notes": ["Its rates, and H's over D's (in r²SCAN), count the other saddle given too, while the barrier and the prefactor beside them are those of r²SCAN's highest alone. A height over it is from single points at both saddles, as the search left them, with spin tested only at a narrow gap. Relaxed HSE06 takes HSE06's."]}, {"hop": "the proton moves to another O", "saddles_on_the_way": 2, "H_moves_Å": [0.96], "film's_change": {"furthest_move": "Ga by 1.34 Å", "move_over_0.5_Å": "1 Ga, 1 O and 1 Zn", "bonds_broken": "1 Ga–O and 1 Zn–O", "bonds_made": "1 Ga–O and 1 Zn–O"}, "saddle": {"its_unstable_mode_moves_most": "H", "hydrogen": [{"nearest_O_Å": 1.19, "next_O_Å": 1.26, "between_those_O_Å": 2.34, "nearest_O's_metals": "Zn at 1.98 Å (4 O), Zn at 1.98 Å (4 O), Ga at 2.00 Å (4 O)", "Bader_charge_e": 0.59}], "atoms_within_3.5_Å_of_the_moving_H_xyz": "H 0.00 0.00 0.00; O -0.51 0.89 0.60; O 0.29 -0.42 -1.16; Ga -1.03 0.95 -1.32; Zn 1.32 1.29 1.23; Zn -0.05 -2.34 -0.72; Zn 2.25 -0.18 -1.06; O 2.43 -0.34 0.83; O 0.07 -2.37 1.30; O -2.66 -0.03 -1.33; Zn -2.16 1.41 1.57; O 1.53 2.64 -0.19; Ga -1.06 -1.60 2.52; O -2.58 -0.69 1.77; Ga -3.01 -1.35 -0.05; O -1.98 -2.72 -0.65", "imaginary_wavenumber_cm⁻¹": 1014}, "end": {"hydrogen_is": "a hydroxyl", "hydrogen": [{"nearest_O_Å": 0.981, "next_O_Å": 1.94, "between_those_O_Å": 2.57, "nearest_O's_metals": "Ga at 2.01 Å (4 O), Zn at 2.07 Å (4 O), Zn at 2.11 Å (4 O)", "Bader_charge_e": 0.58}]}, "end_over_the_start_eV": {"r²SCAN": 0.65, "HSE06": 0.64, "DD-PBE0": 0.64, "HISS": 0.67, "HSE06, relaxed": 0.64}, "barrier_eV": {"r²SCAN": 1.04, "HSE06": 1.03, "DD-PBE0": 1.06, "HISS": 1.11, "HSE06, relaxed": 1.04}, "barrier's_range_across_methods": {"eV": 0.08, "percent_of_their_mean": 7}, "zero-point_change_eV": -0.1, "rates": {"100 °C": {"prefactor_THz": 31.0, "log10_of_the_rate_per_second": {"r²SCAN": -0.5, "HSE06": -0.5, "DD-PBE0": -0.8, "HISS": -1.5, "HSE06, relaxed": -0.6}, "range_in_decades": 1.1, "H's_rate_over_D's": 4.7}, "250 °C": {"prefactor_THz": 9.2, "log10_of_the_rate_per_second": {"r²SCAN": 3.0, "HSE06": 3.0, "DD-PBE0": 2.8, "HISS": 2.3, "HSE06, relaxed": 2.9}, "range_in_decades": 0.7, "H's_rate_over_D's": 2.8}, "400 °C": {"prefactor_THz": 5.1, "log10_of_the_rate_per_second": {"r²SCAN": 5.0, "HSE06": 5.0, "DD-PBE0": 4.8, "HISS": 4.4, "HSE06, relaxed": 4.9}, "range_in_decades": 0.6, "H's_rate_over_D's": 2.3}}}, {"hop": "the proton moves to another O", "saddles_on_the_way": 3, "H_moves_Å": [3.26], "film's_change": {"furthest_move": "Ga by 1.11 Å", "move_over_0.5_Å": "1 Ga, 1 O and 1 Zn", "bonds_broken": "1 Ga–O and 2 Zn–O", "bonds_made": "1 Ga–O and 1 Zn–O"}, "saddle": {"its_unstable_mode_moves_most": "H", "hydrogen": [{"nearest_O_Å": 1.206, "next_O_Å": 1.24, "between_those_O_Å": 2.35, "nearest_O's_metals": "Zn at 1.94 Å (3 O), Ga at 1.96 Å (4 O), Zn at 2.05 Å (5 O)", "Bader_charge_e": 0.62}], "atoms_within_3.5_Å_of_the_moving_H_xyz": "H 0.00 0.00 0.00; O 0.87 -0.78 0.31; O -1.21 0.23 -0.13; Zn -0.72 -0.95 1.60; Ga 0.79 -1.51 -1.50; Ga -2.11 1.69 0.58; O 0.58 -0.16 -2.70; Zn -2.28 -0.94 -1.33; O -0.93 -2.35 -1.42; Zn 2.70 -0.86 0.94; Zn -0.95 0.91 -3.06; O -0.11 -0.36 3.33; O 3.32 0.37 -0.40; O -1.78 1.67 2.38", "imaginary_wavenumber_cm⁻¹": 1027}, "end": {"hydrogen_is": "a hydroxyl", "hydrogen": [{"nearest_O_Å": 0.972, "next_O_Å": 2.31, "between_those_O_Å": 3.05, "nearest_O's_metals": "Ga at 1.90 Å (4 O), Zn at 2.08 Å (4 O), Zn at 2.15 Å (5 O)", "Bader_charge_e": 0.6}]}, "end_over_the_start_eV": {"r²SCAN": 0.67, "HSE06": 0.71, "DD-PBE0": 0.75, "HISS": 0.81, "HSE06, relaxed": 0.72}, "barrier_eV": {"r²SCAN": 1.08, "HSE06": 1.11, "DD-PBE0": 1.16, "HISS": 1.28, "HSE06, relaxed": 1.12}, "barrier's_range_across_methods": {"eV": 0.2, "percent_of_their_mean": 17}, "zero-point_change_eV": -0.14, "rates": {"100 °C": {"prefactor_THz": 680.0, "log10_of_the_rate_per_second": {"r²SCAN": 0.2, "HSE06": -0.2, "DD-PBE0": -0.9, "HISS": -2.4, "HSE06, relaxed": -0.3}, "range_in_decades": 2.7, "H's_rate_over_D's": 5.2}, "250 °C": {"prefactor_THz": 160.0, "log10_of_the_rate_per_second": {"r²SCAN": 3.8, "HSE06": 3.5, "DD-PBE0": 3.0, "HISS": 1.9, "HSE06, relaxed": 3.4}, "range_in_decades": 1.9, "H's_rate_over_D's": 3.0}, "400 °C": {"prefactor_THz": 81.0, "log10_of_the_rate_per_second": {"r²SCAN": 5.8, "HSE06": 5.6, "DD-PBE0": 5.2, "HISS": 4.3, "HSE06, relaxed": 5.5}, "range_in_decades": 1.5, "H's_rate_over_D's": 2.4}}}, {"hop": "the proton moves to another O", "saddles_on_the_way": 3, "H_moves_Å": [2.73], "film's_change": {"furthest_move": "Ga by 2.13 Å", "move_over_0.5_Å": "1 Ga, 3 Zn and 5 O", "bonds_broken": "2 Ga–O and 5 Zn–O", "bonds_made": "2 Ga–O and 3 Zn–O"}, "saddle": {"its_unstable_mode_moves_most": "H", "hydrogen": [{"nearest_O_Å": 1.173, "next_O_Å": 1.31, "between_those_O_Å": 2.47, "nearest_O's_metals": "Ga at 1.94 Å (4 O), Zn at 2.03 Å (4 O), Zn at 2.06 Å (5 O)", "Bader_charge_e": 0.6}], "atoms_within_3.5_Å_of_the_moving_H_xyz": "H 0.00 0.00 0.00; O 0.83 0.50 0.67; O -0.98 -0.32 -0.80; Ga 1.41 1.25 -1.02; Zn -0.75 1.15 1.76; Ga -1.52 -1.79 0.15; O -1.18 -1.07 1.99; O 2.07 -0.35 -1.62; O -1.51 2.16 0.29; Zn -2.42 0.98 -0.93; Zn 0.96 -1.90 -1.99; Zn 2.43 -0.44 1.57; O -0.39 -2.93 -0.75; O 0.40 1.98 -2.35; O 1.65 -2.35 1.65; Ga 0.28 -1.97 2.80", "imaginary_wavenumber_cm⁻¹": 869}, "end": {"hydrogen_is": "a hydroxyl", "hydrogen": [{"nearest_O_Å": 0.994, "next_O_Å": 1.75, "between_those_O_Å": 2.71, "nearest_O's_metals": "Ga at 1.91 Å (4 O), Zn at 2.01 Å (4 O), Zn at 2.13 Å (4 O)", "Bader_charge_e": 0.61}]}, "end_over_the_start_eV": {"r²SCAN": 0.23, "HSE06": 0.2, "DD-PBE0": 0.23, "HISS": 0.26, "HSE06, relaxed": 0.21}, "barrier_eV": {"r²SCAN": 1.15, "HSE06": 1.21, "DD-PBE0": 1.31, "HISS": 1.5, "HSE06, relaxed": 1.21}, "barrier's_range_across_methods": {"eV": 0.35, "percent_of_their_mean": 27}, "zero-point_change_eV": -0.17, "other_saddles_that_slow_it": [{"over_r²SCAN's_highest_eV": {"r²SCAN": -0.08, "HSE06": -0.12, "DD-PBE0": -0.18, "HISS": -0.29}, "imaginary_wavenumber_cm⁻¹": 52, "zero-point_change_eV": -0.02, "prefactor_THz": {"100 °C": 5.6, "250 °C": 5.5, "400 °C": 5.7}}], "rates": {"100 °C": {"prefactor_THz": 2900.0, "log10_of_the_rate_per_second": {"r²SCAN": -1.7, "HSE06": -2.0, "DD-PBE0": -2.8, "HISS": -4.8, "HSE06, relaxed": -2.0}, "range_in_decades": 3.1, "H's_rate_over_D's": 1.0}, "250 °C": {"prefactor_THz": 690.0, "log10_of_the_rate_per_second": {"r²SCAN": 2.4, "HSE06": 2.2, "DD-PBE0": 1.7, "HISS": 0.3, "HSE06, relaxed": 2.2}, "range_in_decades": 2.1, "H's_rate_over_D's": 1.0}, "400 °C": {"prefactor_THz": 350.0, "log10_of_the_rate_per_second": {"r²SCAN": 4.7, "HSE06": 4.6, "DD-PBE0": 4.1, "HISS": 3.2, "HSE06, relaxed": 4.6}, "range_in_decades": 1.6, "H's_rate_over_D's": 1.0}}, "notes": ["Its rates, and H's over D's (in r²SCAN), count the other saddle given too, while the barrier and the prefactor beside them are those of r²SCAN's highest alone. A height over it is from single points at both saddles, as the search left them, with spin tested only at a narrow gap. Relaxed HSE06 takes HSE06's."]}]}, {"charge": "−1", "start": {"hydrogen_is": "H on metal", "hydrogen": [{"nearest_O_Å": 2.841, "its_metals": "Zn at 1.65 Å (3 O), Zn at 1.72 Å (3 O)", "Bader_charge_e": -0.43}]}, "search": "22 relaxations at neighbouring places, 18 NEBs and 16 saddles", "ionising": "It can give electrons to the conduction band, as it becomes a hydroxyl. In r²SCAN the lowest such way found has its top 1.36 eV over the start. That is only an upper bound, and has no rate, since the band lies well over its true edge at this k-point.", "hops": [{"hop": "H moves among the metals", "saddles_on_the_way": 1, "H_moves_Å": [1.63], "film's_change": {"furthest_move": "O by 1.57 Å", "move_over_0.5_Å": "2 O", "bonds_broken": "2 Zn–O", "bonds_made": "2 Zn–O"}, "saddle": {"its_unstable_mode_moves_most": "H", "hydrogen": [{"nearest_O_Å": 2.534, "its_metals": "Zn at 1.63 Å (4 O)", "Bader_charge_e": -0.45}], "atoms_within_3.5_Å_of_the_moving_H_xyz": "H 0.00 0.00 0.00; Zn -0.99 1.25 -0.37; Zn -0.85 -1.17 -1.85; O -0.34 0.62 -2.43; O -1.09 1.24 2.00; O -0.04 -1.61 2.04; Ga 0.17 0.13 2.64; Zn 1.61 -2.09 0.97; Ga 2.51 1.14 0.57; O 2.82 -0.75 -0.06; O -1.82 -2.34 -0.33; O 1.99 0.31 2.27; O 2.21 1.79 -1.13; O -3.01 0.97 -0.11; Ga 1.34 1.18 -2.63; Ga -1.69 -2.30 1.50; O -0.72 3.11 -0.92", "imaginary_wavenumber_cm⁻¹": 165}, "end": {"hydrogen_is": "H on metal", "hydrogen": [{"nearest_O_Å": 2.406, "its_metals": "Ga at 1.69 Å (5 O), Zn at 1.92 Å (4 O)", "Bader_charge_e": -0.49}]}, "end_over_the_start_eV": {"r²SCAN": 0.05, "HSE06": 0.02, "DD-PBE0": 0.03, "HISS": 0.1, "HSE06, relaxed": 0.02}, "barrier_eV": {"r²SCAN": 0.42, "HSE06": 0.45, "DD-PBE0": 0.48, "HISS": 0.59, "HSE06, relaxed": 0.45}, "barrier's_range_across_methods": {"eV": 0.17, "percent_of_their_mean": 36}, "zero-point_change_eV": -0.08, "rates": {"100 °C": {"prefactor_THz": 39.0, "log10_of_the_rate_per_second": {"r²SCAN": 7.9, "HSE06": 7.6, "DD-PBE0": 7.1, "HISS": 5.6, "HSE06, relaxed": 7.5}, "range_in_decades": 2.3, "H's_rate_over_D's": 1.4}, "250 °C": {"prefactor_THz": 27.0, "log10_of_the_rate_per_second": {"r²SCAN": 9.4, "HSE06": 9.1, "DD-PBE0": 8.8, "HISS": 7.7, "HSE06, relaxed": 9.1}, "range_in_decades": 1.7, "H's_rate_over_D's": 1.2}, "400 °C": {"prefactor_THz": 23.0, "log10_of_the_rate_per_second": {"r²SCAN": 10.2, "HSE06": 10.0, "DD-PBE0": 9.8, "HISS": 8.9, "HSE06, relaxed": 10.0}, "range_in_decades": 1.3, "H's_rate_over_D's": 1.2}}}, {"hop": "H moves among the metals", "saddles_on_the_way": 1, "H_moves_Å": [3.36], "film's_change": {"furthest_move": "O by 2.00 Å", "move_over_0.5_Å": "3 O, 3 Zn and 1 Ga", "bonds_broken": "4 Zn–O", "bonds_made": "1 Ga–O and 4 Zn–O"}, "saddle": {"its_unstable_mode_moves_most": "H", "hydrogen": [{"nearest_O_Å": 2.288, "its_metals": "Ga at 1.57 Å (4 O)", "Bader_charge_e": -0.4}], "atoms_within_3.5_Å_of_the_moving_H_xyz": "H 0.00 0.00 0.00; Ga 0.16 -1.54 0.24; O 1.03 1.92 0.70; O -1.14 1.53 -1.32; O 2.05 -1.11 0.87; Zn 0.81 1.94 -1.33; O -1.51 -1.58 1.24; O 0.11 -2.05 -1.60; Ga 2.14 0.65 1.43; Ga -1.31 -0.51 2.69; Ga -0.24 2.58 1.85; Zn 1.04 -0.84 -2.96; O 1.93 0.85 -2.49; O -1.12 1.30 2.84; Ga -1.79 0.65 -2.82", "imaginary_wavenumber_cm⁻¹": 110}, "end": {"hydrogen_is": "H on metal", "hydrogen": [{"nearest_O_Å": 2.332, "its_metals": "Ga at 1.66 Å (4 O), Ga at 1.96 Å (4 O)", "Bader_charge_e": -0.48}]}, "end_over_the_start_eV": {"r²SCAN": 0.64, "HSE06": 0.65, "DD-PBE0": 0.66, "HISS": 0.73, "HSE06, relaxed": 0.65}, "barrier_eV": {"r²SCAN": 0.99, "HSE06": 0.97, "DD-PBE0": 0.98, "HISS": 1.05, "HSE06, relaxed": 0.98}, "barrier's_range_across_methods": {"eV": 0.07, "percent_of_their_mean": 7}, "zero-point_change_eV": 0.0, "rates": {"100 °C": {"prefactor_THz": 0.43, "log10_of_the_rate_per_second": {"r²SCAN": -1.7, "HSE06": -1.5, "DD-PBE0": -1.7, "HISS": -2.5, "HSE06, relaxed": -1.6}, "range_in_decades": 1.0, "H's_rate_over_D's": 0.9}, "250 °C": {"prefactor_THz": 0.46, "log10_of_the_rate_per_second": {"r²SCAN": 2.1, "HSE06": 2.3, "DD-PBE0": 2.2, "HISS": 1.6, "HSE06, relaxed": 2.2}, "range_in_decades": 0.7, "H's_rate_over_D's": 1.0}, "400 °C": {"prefactor_THz": 0.47, "log10_of_the_rate_per_second": {"r²SCAN": 4.3, "HSE06": 4.4, "DD-PBE0": 4.3, "HISS": 3.8, "HSE06, relaxed": 4.3}, "range_in_decades": 0.5, "H's_rate_over_D's": 1.0}}}]}], "note_on_the_runs": "A run of rough relaxations has up to four, with the time of all and the steps of the longest.", "run_times": ["rough r²SCAN relaxations of a search, in our DFT code, 11 runs (163 atoms): 131 to 1,698 s each on 4 vCPUs (AMD EPYC, Intel Xeon).", "rough r²SCAN bands, with their saddles and descents, in our DFT code, 44 runs (163 atoms): 131 to 4,867 s each on 4 vCPUs (AMD EPYC, Intel Xeon).", "rough r²SCAN bands, with their saddles and descents, in our DFT code (163 atoms): 273 s on 8 vCPUs (Intel Xeon).", "r²SCAN saddle search and single point, in our DFT code, 7 runs (163 atoms): 203 to 350 s each on 8 vCPUs (AMD EPYC, Intel Xeon).", "single points in HSE06, DD-PBE0, HISS, with the search for lower states, in our DFT code, 12 runs (163 atoms): 40 to 66 s each on one H100.", "HSE06 saddle search and single point, in our DFT code, 6 runs (163 atoms): 26 to 34 s each on one H100.", "r²SCAN relaxation and single point, in our DFT code, 6 runs (163 atoms): 144 to 570 s each on 8 vCPUs (AMD EPYC, Intel Xeon).", "HSE06 relaxation and single point, in our DFT code, 6 runs (163 atoms): 20 to 26 s each on one H100.", "the whole cell's rough r²SCAN force constants, by finite differences, in our DFT code, 10 runs (163 atoms): 161 to 202 s each on one H100.", "single points in r²SCAN, HSE06, DD-PBE0, HISS, with the search for lower states, in our DFT code, 4 runs (163 atoms): 44 to 68 s each on one H100."]}